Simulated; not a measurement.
{"formula": "Ti6O11(OH)2", "space_group": "C2/m", "property": "orbital make-up of the electronic states", "method": {"name": "r²SCAN, with Löwdin's projections of the states", "program": "our DFT code", "known_error": "In our tests on 61 crystals, our DFT code and VASP agreed within 0.05 eV on a centre and 1 point on a share nine times in ten, but another choice of orbitals often changes a share by 10 to 60% of itself, and typically moves a centre by 0.1 eV, or by 0.3 for an early metal's d and 0.7 for a metal's p."}, "notes": ["Our DFT code projects the states on free atoms' orbitals, made orthogonal by Löwdin's method, and our own script averages over energy, so counts and shares are approximate.", "A shell's centre is the mean energy of the middle 80% of its filled states, over all its element's atoms, and its marks are the means around their 10% and 90% points. Its count includes its share of the bonds, so a formally empty shell has one too.", "What a shell has below the lowest energy that is counted, as in the 2s bands of N, O and F, is left out, so its count can be short.", "Energies are from the valence-band top, and states are counted down to −12 eV. A shell may have gaps between its marks, so its centre is a mean and needn't be a level. Weight in a distant band can pull a mark far out, and the centre too.", "The shares of the highest filled and the lowest empty state are means over any states that are degenerate with them. Those within 0.3 eV can differ, since a flatter band nearby can outweigh that state.", "The rest of the states lies in shells that aren't named, such as most elements' outer s, or in no orbital, as between the atoms. Most metals' empty p shells aren't projected on, so their neighbours' counts and shares take in part of that weight.", "The remaining notes are on the crystal's structure and ground state.", "In a wide-gap oxide of Ti, V, Nb, Ta, Mo or W, the gap in r²SCAN is typically 0 to 15% below the measured edge of absorption, by our tests."], "structure": {"cell": {"a": 14.744, "b": 3.732, "c": 9.311, "beta": 97.46}, "sites": [["Ti", "4i", 0.1147, 0, 0.0914], ["Ti", "4i", 0.1656, 0, 0.4473], ["Ti", "4i", 0.2284, 0, 0.7712], ["O", "2a", 0, 0, 0], ["O", "4i", 0.0636, 0, 0.3009], ["O", "4i", 0.1249, 0, 0.6178], ["O", "4i", 0.1703, 0, 0.9233], ["O", "4i", 0.237, 0, 0.2505], ["O", "4i", 0.2971, 0, 0.5654], ["O", "4i", 0.357, 0, 0.8747], ["H", "4i", 0.0009, 0, 0.6859]], "relaxed_in": "r²SCAN", "starting_structure": "a calculated one from the Materials Project"}, "values": {"filled_shells": {"Ti 3d": {"electrons_per_atom": 1.9, "centre_eV": -2.85, "lower_mark_eV": -4.3, "upper_mark_eV": -1.1}, "O 2p": {"electrons_per_atom": 4.9, "centre_eV": -2.15, "lower_mark_eV": -4.4, "upper_mark_eV": -0.5}, "H 1s": {"electrons_per_atom": 0.3, "centre_eV": -5.83, "lower_mark_eV": -6.0, "upper_mark_eV": -3.9}}, "shares_within_0.3_eV_of_the_valence_band_top_percent": {"O 2p": 94, "Ti 3d": 5, "the rest": 1}, "shares_within_0.3_eV_of_the_conduction_band_bottom_percent": {"Ti 3d": 94, "O 2p": 5, "the rest": 1}, "shares_of_the_highest_filled_state_percent": {"O 2p": 94, "Ti 3d": 5, "the rest": 1}, "shares_of_the_lowest_empty_state_percent": {"Ti 3d": 96, "O 2p": 3}}, "ground_state": {"method": "r²SCAN", "program": "our DFT code", "energy_above_hull_meV_per_atom": 36, "magnetic_order": "none"}, "run_times": {"this_property": ["Our DFT code, r²SCAN single point with density of states (21 atoms, 147 k-points, 1,350-point k-mesh for the density of states): 51 s on 16 vCPUs (AMD EPYC)."]}}